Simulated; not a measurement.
{"series": "Loss of CF3 from M(CF3)Cl2 as a radical, in the gas", "what_changes": "the central atom, M", "about": "These values are gathered from the members' own records, and the series may have further members that aren't given here. A pair of members is compared in the methods that have both. The methods disagree on it if two put it in opposite orders, each by more than any stated margin, and it's otherwise too close to tell if one is within that margin. Signs are counted likewise. A percentage is null where the mean size is within the margin. Agreement between methods doesn't show that they're right.", "quantities": [{"quantity": "the reaction's enthalpy at 298 K, in kJ/mol", "methods_and_checks": ["Single points, in Gaussian bases, on PBE0-D3(BJ) structures, with shared vibrational and spin–orbit terms. CCSD(T) is in a triple-zeta basis, with MP2's correction to quadruple zeta. A member may never have been made. The check that follows covers only the members that are marked as within it. On 36 measured main-group bond enthalpies (nearly all to H, halogens or alkyls, and none of them to Ga or In), ωB97M-V is off by a mean of 10 kJ/mol (3.1%), and passes the marks that were set beforehand."], "members": [{"member": "B(CF3)Cl2", "ωB97M-V": 428.8, "PBE0-D3(BJ)": 396.6, "r²SCAN-D4": 382.2, "ωB97M(2)": 423.4, "CCSD(T)": 416.7}, {"member": "Al(CF3)Cl2", "ωB97M-V": 327.9, "PBE0-D3(BJ)": 293.7, "r²SCAN-D4": 287.9, "ωB97M(2)": 319.2, "CCSD(T)": 318.1}, {"member": "Ga(CF3)Cl2", "ωB97M-V": 280.3, "PBE0-D3(BJ)": 260.0, "r²SCAN-D4": 253.9, "ωB97M(2)": 281.9, "CCSD(T)": 282.8}, {"member": "In(CF3)Cl2", "ωB97M-V": 234.8, "PBE0-D3(BJ)": 211.2, "r²SCAN-D4": 203.9, "ωB97M(2)": 231.0, "CCSD(T)": 227.9}, {"member": "P(CF3)Cl2", "note": "It's within the check.", "ωB97M-V": 274.5, "PBE0-D3(BJ)": 248.2, "r²SCAN-D4": 241.6, "ωB97M(2)": 272.1, "CCSD(T)": 266.2}, {"member": "As(CF3)Cl2", "note": "It's within the check.", "ωB97M-V": 238.7, "PBE0-D3(BJ)": 221.8, "r²SCAN-D4": 217.5, "ωB97M(2)": 241.6, "CCSD(T)": 236.7}, {"member": "Sb(CF3)Cl2", "note": "It's within the check.", "ωB97M-V": 221.9, "PBE0-D3(BJ)": 206.2, "r²SCAN-D4": 202.4, "ωB97M(2)": 223.8, "CCSD(T)": 220.2}, {"member": "Bi(CF3)Cl2", "ωB97M-V": 186.2, "PBE0-D3(BJ)": 174.4, "r²SCAN-D4": 171.5, "ωB97M(2)": 187.7, "CCSD(T)": 186.6}], "agreement": {"margin": 4.0, "all methods": {"on_each_member's_sign": {"agree": 8, "disagree": 0}, "on_each_pair's_order": {"agree": 26, "disagree": 0, "too_close_to_tell": 2}}, "PBE0-D3(BJ) against ωB97M-V": {"on_each_member's_sign": {"agree": 8, "disagree": 0}, "on_each_pair's_order": {"agree": 27, "disagree": 0, "too_close_to_tell": 1}, "mean_difference": -22.6, "mean_absolute_difference_as_percent_of_the_mean_size": 8.3, "mean_absolute_difference_in_changes_between_members_as_percent_of_their_mean_size": 11.3}, "r²SCAN-D4 against ωB97M-V": {"on_each_member's_sign": {"agree": 8, "disagree": 0}, "on_each_pair's_order": {"agree": 26, "disagree": 0, "too_close_to_tell": 2}, "mean_difference": -29.0, "mean_absolute_difference_as_percent_of_the_mean_size": 10.6, "mean_absolute_difference_in_changes_between_members_as_percent_of_their_mean_size": 15.2}, "ωB97M(2) against ωB97M-V": {"on_each_member's_sign": {"agree": 8, "disagree": 0}, "on_each_pair's_order": {"agree": 27, "disagree": 0, "too_close_to_tell": 1}, "mean_difference": -1.55, "mean_absolute_difference_as_percent_of_the_mean_size": 1.3, "mean_absolute_difference_in_changes_between_members_as_percent_of_their_mean_size": 5.7}, "CCSD(T) against ωB97M-V": {"on_each_member's_sign": {"agree": 8, "disagree": 0}, "on_each_pair's_order": {"agree": 27, "disagree": 0, "too_close_to_tell": 1}, "mean_difference": -4.74, "mean_absolute_difference_as_percent_of_the_mean_size": 2.0, "mean_absolute_difference_in_changes_between_members_as_percent_of_their_mean_size": 7.4}}}, {"quantity": "the length of the bond that breaks, in Å", "methods_and_checks": ["Relaxed in PBE0-D3(BJ), in the DFT code. On 33 measured gas-phase bond lengths, PBE0-D3(BJ) is off by a mean of 0.009 Å (0.5%), and passes the marks that were set beforehand."], "members": [{"member": "B(CF3)Cl2", "PBE0-D3(BJ)": 1.617}, {"member": "Al(CF3)Cl2", "PBE0-D3(BJ)": 2.014}, {"member": "Ga(CF3)Cl2", "PBE0-D3(BJ)": 2.012}, {"member": "In(CF3)Cl2", "PBE0-D3(BJ)": 2.21}, {"member": "P(CF3)Cl2", "PBE0-D3(BJ)": 1.909}, {"member": "As(CF3)Cl2", "PBE0-D3(BJ)": 2.036}, {"member": "Sb(CF3)Cl2", "PBE0-D3(BJ)": 2.233}, {"member": "Bi(CF3)Cl2", "PBE0-D3(BJ)": 2.325}]}]}